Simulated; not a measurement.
{"material": "amorphous Si₂Y₂O₇ on InGaAs₂", "family": "amorphous insulators on silicon, germanium and other cubic channels", "design": {"channel": "InGaAs2", "host": "Y", "guest": "Si", "share": 0.5, "nitrogen": 0}, "what": "one periodic stack of amorphous Si₂Y₂O₇ and InGaAs₂(001), with two interfaces", "formula": "Ga24In24Y26As40O103Si26", "method": "A stack is periodic, with two abrupt interfaces on InGaAs₂(001), and has no native oxide, interlayer, hydrogen or fixed charge. Both of the channel's faces end in Ga and In. The insulator has just enough extra anions to take the electrons of the faces' cut bonds. The channel is an unstrained, ordered cell of eight atoms, and not a random alloy. The insulator was melted and quenched between the faces by the learned potential PET-MAD, with every mass set to 25 u, under restraints that keep the channel whole, its back bonds free of anions, the anions apart and the film unpolarised. Then r²SCAN relaxed it for up to about eight steps at one k-point, with the channel's inner planes held, and lined up the two sides by the potentials at their atoms. The insulator's edges are medians over 6 cells of the glass alone, which PET-MAD quenched and r²SCAN relaxed. They are from PBE0 with 1/ε∞ of exact exchange, in one snapshot of PET-MAD's zero-point and 300 K vibrations. The channel's edges are HSE06's at r²SCAN's lattice, with the valence edge raised as spin–orbit coupling raises r²SCAN's. The code is our DFT code, but for the channel's lattice and spin–orbit shift and the glass's ε∞, which are VASP's.", "check_against_measurements": {"summary": "This method failed its check, against internal photoemission from one group on 12 channels and photoemission from seven groups on silicon. Between channels, a change in the insulator's conduction edge over the channel's valence edge was 0.68 eV off (root mean square), where 0.5 was allowed and predicting no change gives 0.70. A change of insulator was 0.69 eV off for electrons, against 0.64, and 0.87 for holes, against 0.92. Without silica, both were about twice as far off as predicting no change. Against internal photoemission, the conduction edges of insulators other than silica lay 0.5 eV too low on silicon, on average, and 0.5 eV too high on germanium. Barriers for holes were 0.7 eV too high on average, and Al₂O₃'s and HfO₂'s on silicon 0.9 to 2.3 eV too high. Nine of the alloy channels weren't compared, SiGe among them. The channel's gap, which the barrier for electrons subtracts, is unchecked, as are the density, the permittivity and the bonds.", "properties": {}}, "caveats": ["The potential feels no long-range field, and it sets where the ions near the interface end up, and so the interface's dipole. Melting eight pairs again in r²SCAN moved their mean barriers by up to 0.7 eV, and the standard errors leave that out.", "A stack has a gap if r²SCAN gives it over 0.3 eV at its one k-point. The others are averaged in, and the mean is unsound if they are the majority.", "By our own rule, a cell is partly crystallised if its cations' strongest Bragg peak is over half a perfect crystal's. Glassy ones have 0.15 to 0.4 of it, and some lie between.", "The hybrid's gaps of these glasses can miss those of real films by about 2 eV either way. Silica's is 9.9 eV against a measured 8.9 (Afanas'ev and Stesmans, 2000)."], "this_stack": {"electron_barrier_ev": 3.547, "hole_barrier_ev": 3.23, "r2scan_gap_at_one_k_point_ev": 1.564}, "mean_of_all_stacks": {"electron_barrier_ev": 3.57, "hole_barrier_ev": 3.207, "percent_with_a_gap": 100.0}, "partly_crystallised": false, "strongest_bragg_peak_of_the_cations": 0.169, "mean_atom_of_the_channel_faces": {"bonds_to_insulator_anions": 2.125, "bonds_to_insulator_cations": 0.125, "bonds_along_the_face": 0.0, "share_with_under_four_bonds": 0.0}, "largest_force_left_ev_angstrom": 0.035, "quench_ps": 13.8, "structure_from_learned_potential": {"lattice_angstrom": [[11.782, 0.0, 0.0], [0.0, 11.782, 0.0], [0.0, 0.0, 32.083]], "sites_fractional": [["Ga", 0.0231, 0.034, 0.4582], ["In", 0.2438, 0.2569, 0.4593], ["Ga", 0.0136, 0.5434, 0.4621], ["In", 0.258, 0.7374, 0.4578], ["Ga", 0.5038, 0.0264, 0.4598], ["In", 0.7954, 0.2446, 0.4721], ["Ga", 0.5393, 0.5105, 0.4484], ["In", 0.7423, 0.7598, 0.4511], ["As", 0.1109, 0.3911, 0.4175], ["As", 0.3854, 0.1409, 0.4131], ["As", 0.1236, 0.8809, 0.4171], ["As", 0.3965, 0.6255, 0.4106], ["As", 0.6382, 0.3582, 0.4153], ["As", 0.8907, 0.1327, 0.4122], ["As", 0.6016, 0.8868, 0.4124], ["As", 0.8861, 0.6327, 0.4111], ["Ga", 0.0042, 0.2594, 0.3677], ["In", 0.2538, 0.0047, 0.3687], ["Ga", 0.0061, 0.756, 0.3683], ["In", 0.2504, 0.5009, 0.3675], ["Ga", 0.5074, 0.2561, 0.3674], ["In", 0.7498, 0.0025, 0.3681], ["Ga", 0.5019, 0.7555, 0.3652], ["In", 0.7522, 0.4988, 0.3678], ["As", 0.1151, 0.125, 0.3213], ["As", 0.385, 0.375, 0.3213], ["As", 0.1151, 0.625, 0.3213], ["As", 0.385, 0.875, 0.3213], ["As", 0.6151, 0.125, 0.3213], ["As", 0.885, 0.375, 0.3213], ["As", 0.6151, 0.625, 0.3213], ["As", 0.885, 0.875, 0.3213], ["Ga", 0.0, 0.0, 0.2754], ["In", 0.25, 0.25, 0.2754], ["Ga", 0.0, 0.5, 0.2754], ["In", 0.25, 0.75, 0.2754], ["Ga", 0.5, 0.0, 0.2754], ["In", 0.75, 0.25, 0.2754], ["Ga", 0.5, 0.5, 0.2754], ["In", 0.75, 0.75, 0.2754], ["As", 0.1151, 0.375, 0.2295], ["As", 0.385, 0.125, 0.2295], ["As", 0.1151, 0.875, 0.2295], ["As", 0.385, 0.625, 0.2295], ["As", 0.6151, 0.375, 0.2295], ["As", 0.885, 0.125, 0.2295], ["As", 0.6151, 0.875, 0.2295], ["As", 0.885, 0.625, 0.2295], ["Ga", 0.0, 0.25, 0.1836], ["In", 0.25, 0.0, 0.1836], ["Ga", 0.0, 0.75, 0.1836], ["In", 0.25, 0.5, 0.1836], ["Ga", 0.5, 0.25, 0.1836], ["In", 0.75, 0.0, 0.1836], ["Ga", 0.5, 0.75, 0.1836], ["In", 0.75, 0.5, 0.1836], ["As", 0.1151, 0.125, 0.1377], ["As", 0.385, 0.375, 0.1377], ["As", 0.1151, 0.625, 0.1377], ["As", 0.385, 0.875, 0.1377], ["As", 0.6151, 0.125, 0.1377], ["As", 0.885, 0.375, 0.1377], ["As", 0.6151, 0.625, 0.1377], ["As", 0.885, 0.875, 0.1377], ["Ga", 0.0065, 0.9964, 0.0919], ["In", 0.2518, 0.2512, 0.09], ["Ga", 0.0016, 0.5023, 0.096], ["In", 0.2552, 0.7455, 0.0905], ["Ga", 0.4968, 0.0043, 0.0904], ["In", 0.7563, 0.2393, 0.0914], ["Ga", 0.5016, 0.4918, 0.0905], ["In", 0.7508, 0.7471, 0.0929], ["As", 0.1192, 0.3936, 0.0497], ["As", 0.3778, 0.1262, 0.0391], ["As", 0.1235, 0.8778, 0.0438], ["As", 0.3772, 0.6067, 0.045], ["As", 0.6182, 0.3578, 0.0449], ["As", 0.8962, 0.1165, 0.0439], ["As", 0.6168, 0.8756, 0.0489], ["As", 0.8928, 0.6221, 0.0503], ["Ga", 0.0029, 0.2722, 0.0071], ["In", 0.2398, 0.0037, 0.9896], ["Ga", 0.008, 0.7435, 0.003], ["In", 0.2178, 0.5217, 0.9915], ["Ga", 0.5123, 0.2319, 0.9926], ["In", 0.7861, 0.9539, 0.0046], ["Ga", 0.503, 0.7364, 0.0096], ["In", 0.7912, 0.4593, 0.0121], ["Si", 0.5118, 0.4173, 0.6949], ["O", 0.5891, 0.0403, 0.6484], ["Y", 0.6294, 0.224, 0.8453], ["O", 0.7062, 0.5524, 0.6333], ["O", 0.0219, 0.6301, 0.8002], ["Si", 0.0613, 0.9694, 0.9031], ["O", 0.1252, 0.2544, 0.9718], ["O", 0.1174, 0.6479, 0.4792], ["Si", 0.0973, 0.383, 0.7325], ["Y", 0.3269, 0.5932, 0.7139], ["O", 0.9668, 0.5365, 0.5195], ["Y", 0.875, 0.4881, 0.8018], ["O", 0.9484, 0.7732, 0.6747], ["Si", 0.6686, 0.6018, 0.944], ["Y", 0.4186, 0.4129, 0.5584], ["O", 0.2455, 0.6034, 0.7778], ["O", 0.4382, 0.9906, 0.5098], ["O", 0.6254, 0.1108, 0.4814], ["Si", 0.0095, 0.6648, 0.653], ["O", 0.8145, 0.2559, 0.8365], ["O", 0.6617, 0.5928, 0.5572], ["O", 0.1139, 0.0249, 0.8609], ["O", 0.283, 0.4122, 0.6144], ["O", 0.81, 0.8201, 0.7648], ["O", 0.4757, 0.2619, 0.5171], ["Si", 0.5934, 0.6279, 0.5155], ["Y", 0.2952, 0.3831, 0.8767], ["O", 0.7996, 0.625, 0.7185], ["O", 0.889, 0.823, 0.9785], ["Y", 0.0897, 0.3794, 0.6413], ["O", 0.078, 0.438, 0.7798], ["O", 0.8196, 0.4396, 0.5732], ["O", 0.6112, 0.6436, 0.986], ["O", 0.4049, 0.8185, 0.9772], ["Y", 0.5811, 0.9182, 0.5552], ["O", 0.457, 0.144, 0.735], ["O", 0.4867, 0.1062, 0.8173], ["O", 0.4346, 0.8235, 0.5844], ["Si", 0.1151, 0.1277, 0.7534], ["O", 0.4856, 0.5432, 0.6759], ["Si", 0.2346, 0.7634, 0.6438], ["O", 0.0435, 0.8448, 0.7676], ["O", 0.7835, 0.1918, 0.6298], ["O", 0.0038, 0.1591, 0.7816], ["O", 0.9726, 0.5341, 0.6584], ["O", 0.7233, 0.8395, 0.8446], ["O", 0.1942, 0.4512, 0.7071], ["Si", 0.8241, 0.8744, 0.8123], ["Y", 0.2851, 0.0951, 0.8414], ["Y", 0.5443, 0.9243, 0.8424], ["O", 0.7732, 0.5162, 0.9513], ["Y", 0.8254, 0.2093, 0.7581], ["O", 0.541, 0.848, 0.6871], ["Si", 0.3331, 0.2991, 0.6364], ["O", 0.4086, 0.2371, 0.6003], ["Y", 0.9355, 0.9237, 0.7156], ["O", 0.7518, 0.6263, 0.7966], ["Si", 0.6392, 0.9193, 0.6599], ["Si", 0.0435, 0.7712, 0.8086], ["O", 0.174, 0.5221, 0.8504], ["O", 0.3019, 0.9685, 0.9315], ["Y", 0.8458, 0.3691, 0.9084], ["O", 0.2285, 0.2307, 0.6559], ["O", 0.287, 0.7406, 0.5215], ["O", 0.8539, 0.867, 0.4795], ["O", 0.1335, 0.1277, 0.479], ["Y", 0.3344, 0.7609, 0.8161], ["O", 0.6125, 0.7318, 0.748], ["O", 0.1532, 0.7606, 0.8386], ["O", 0.4319, 0.3189, 0.6716], ["O", 0.6566, 0.151, 0.7761], ["O", 0.4882, 0.3614, 0.8708], ["Si", 0.5543, 0.3862, 0.9143], ["O", 0.4934, 0.5298, 0.5053], ["O", 0.0052, 0.2093, 0.6382], ["Y", 0.5279, 0.6817, 0.6315], ["O", 0.8907, 0.3433, 0.9779], ["Si", 0.3871, 0.8608, 0.9297], ["O", 0.3091, 0.2848, 0.8199], ["O", 0.5133, 0.9157, 0.9144], ["O", 0.7036, 0.2767, 0.5236], ["O", 0.9302, 0.8081, 0.8369], ["O", 0.8011, 0.3885, 0.7545], ["O", 0.1037, 0.6551, 0.9711], ["O", 0.6711, 0.3138, 0.9089], ["Y", 0.3535, 0.1285, 0.5474], ["O", 0.8422, 0.0066, 0.8049], ["O", 0.419, 0.6097, 0.577], ["O", 0.5917, 0.3967, 0.5895], ["O", 0.9797, 0.8521, 0.5487], ["O", 0.6511, 0.8344, 0.6179], ["O", 0.4795, 0.3441, 0.9537], ["O", 0.6302, 0.0706, 0.8826], ["Y", 0.1392, 0.0644, 0.6433], ["Y", 0.8604, 0.8488, 0.6151], ["Y", 0.0811, 0.7014, 0.5455], ["O", 0.9847, 0.3628, 0.7062], ["Y", 0.945, 0.1235, 0.8458], ["O", 0.5098, 0.7369, 0.8353], ["O", 0.6634, 0.6035, 0.4713], ["O", 0.1877, 0.0972, 0.5772], ["Si", 0.5183, 0.8268, 0.7368], ["O", 0.9449, 0.0479, 0.511], ["O", 0.9438, 0.0065, 0.6382], ["Y", 0.8491, 0.8341, 0.9115], ["O", 0.4452, 0.4298, 0.7397], ["O", 0.3636, 0.9273, 0.8363], ["Y", 0.0743, 0.1993, 0.5404], ["O", 0.547, 0.945, 0.7645], ["O", 0.2272, 0.092, 0.7782], ["O", 0.9299, 0.3175, 0.5096], ["O", 0.9244, 0.9979, 0.8972], ["O", 0.5774, 0.1153, 0.5639], ["Si", 0.1129, 0.199, 0.9262], ["O", 0.1992, 0.8914, 0.649], ["O", 0.7646, 0.9088, 0.679], ["O", 0.778, 0.931, 0.5555], ["O", 0.3545, 0.7168, 0.6612], ["O", 0.5664, 0.1064, 0.9637], ["O", 0.5797, 0.5266, 0.9135], ["Y", 0.8075, 0.4652, 0.6888], ["O", 0.7203, 0.9516, 0.9437], ["Si", 0.5958, 0.1939, 0.5221], ["O", 0.1009, 0.0605, 0.9408], ["O", 0.3376, 0.7592, 0.9008], ["O", 0.229, 0.7265, 0.5934], ["O", 0.157, 0.2584, 0.7388], ["Si", 0.697, 0.4884, 0.5889], ["O", 0.2528, 0.5083, 0.9294], ["Y", 0.6039, 0.2147, 0.6286], ["O", 0.1462, 0.6719, 0.666], ["Si", 0.1399, 0.5507, 0.8027], ["Si", 0.9321, 0.4191, 0.5448], ["Si", 0.7437, 0.6987, 0.7537], ["O", 0.3983, 0.7696, 0.7482], ["O", 0.001, 0.2423, 0.9003], ["O", 0.0629, 0.837, 0.915], ["Si", 0.8918, 0.1358, 0.6517], ["O", 0.7091, 0.704, 0.9138], ["O", 0.0366, 0.3775, 0.5746], ["Y", 0.6542, 0.6413, 0.8529], ["Y", 0.1754, 0.6744, 0.905], ["Si", 0.6071, 0.0188, 0.9288], ["O", 0.867, 0.1189, 0.7017], ["O", 0.9852, 0.6943, 0.6041], ["Si", 0.3511, 0.7274, 0.5657], ["O", 0.0869, 0.0494, 0.7136], ["O", 0.6368, 0.3663, 0.6869], ["O", 0.2518, 0.2821, 0.5239], ["O", 0.8119, 0.5, 0.8631], ["Y", 0.3421, 0.273, 0.755], ["Si", 0.5348, 0.0886, 0.7691], ["O", 0.5778, 0.7625, 0.5158], ["O", 0.2263, 0.2195, 0.8985], ["Si", 0.8845, 0.9254, 0.5233]]}, "structure_after_r2scan": {"lattice_angstrom": [[11.782, 0.0, 0.0], [0.0, 11.782, 0.0], [0.0, 0.0, 32.083]], "sites_fractional": [["Ga", 0.0228, 0.0295, 0.4597], ["In", 0.2345, 0.2571, 0.4589], ["Ga", 0.0025, 0.5416, 0.4608], ["In", 0.2513, 0.7298, 0.4573], ["Ga", 0.4997, 0.0181, 0.4589], ["In", 0.7852, 0.2477, 0.4678], ["Ga", 0.5356, 0.5025, 0.4479], ["In", 0.7245, 0.7574, 0.4582], ["As", 0.1027, 0.3896, 0.4167], ["As", 0.3797, 0.1395, 0.4138], ["As", 0.1201, 0.877, 0.4176], ["As", 0.3951, 0.6226, 0.4106], ["As", 0.6345, 0.3552, 0.4127], ["As", 0.8919, 0.1286, 0.4127], ["As", 0.5984, 0.8818, 0.4118], ["As", 0.8749, 0.6396, 0.413], ["Ga", 0.0021, 0.2556, 0.3673], ["In", 0.2511, 0.0023, 0.3691], ["Ga", 0.0017, 0.7535, 0.3689], ["In", 0.248, 0.4982, 0.3678], ["Ga", 0.5023, 0.2513, 0.3668], ["In", 0.749, 0.9999, 0.3692], ["Ga", 0.4997, 0.7523, 0.3649], ["In", 0.7522, 0.5005, 0.3679], ["As", 0.1151, 0.125, 0.3213], ["As", 0.385, 0.375, 0.3213], ["As", 0.1151, 0.625, 0.3213], ["As", 0.385, 0.875, 0.3213], ["As", 0.6151, 0.125, 0.3213], ["As", 0.885, 0.375, 0.3213], ["As", 0.6151, 0.625, 0.3213], ["As", 0.885, 0.875, 0.3213], ["Ga", 0.0, 0.0, 0.2754], ["In", 0.25, 0.25, 0.2754], ["Ga", 0.0, 0.5, 0.2754], ["In", 0.25, 0.75, 0.2754], ["Ga", 0.5, 0.0, 0.2754], ["In", 0.75, 0.25, 0.2754], ["Ga", 0.5, 0.5, 0.2754], ["In", 0.75, 0.75, 0.2754], ["As", 0.1151, 0.375, 0.2295], ["As", 0.385, 0.125, 0.2295], ["As", 0.1151, 0.875, 0.2295], ["As", 0.385, 0.625, 0.2295], ["As", 0.6151, 0.375, 0.2295], ["As", 0.885, 0.125, 0.2295], ["As", 0.6151, 0.875, 0.2295], ["As", 0.885, 0.625, 0.2295], ["Ga", 0.0, 0.25, 0.1836], ["In", 0.25, 0.0, 0.1836], ["Ga", 0.0, 0.75, 0.1836], ["In", 0.25, 0.5, 0.1836], ["Ga", 0.5, 0.25, 0.1836], ["In", 0.75, 0.0, 0.1836], ["Ga", 0.5, 0.75, 0.1836], ["In", 0.75, 0.5, 0.1836], ["As", 0.1151, 0.125, 0.1377], ["As", 0.385, 0.375, 0.1377], ["As", 0.1151, 0.625, 0.1377], ["As", 0.385, 0.875, 0.1377], ["As", 0.6151, 0.125, 0.1377], ["As", 0.885, 0.375, 0.1377], ["As", 0.6151, 0.625, 0.1377], ["As", 0.885, 0.875, 0.1377], ["Ga", 0.0043, 0.9972, 0.0914], ["In", 0.252, 0.2503, 0.0898], ["Ga", 0.0004, 0.5033, 0.0954], ["In", 0.2526, 0.7472, 0.0903], ["Ga", 0.4964, 0.0042, 0.09], ["In", 0.7527, 0.2413, 0.0908], ["Ga", 0.5001, 0.4927, 0.0902], ["In", 0.7488, 0.7488, 0.0927], ["As", 0.1174, 0.3914, 0.0494], ["As", 0.3756, 0.1232, 0.0382], ["As", 0.1191, 0.8766, 0.0429], ["As", 0.372, 0.6056, 0.0447], ["As", 0.6116, 0.3566, 0.0434], ["As", 0.8903, 0.1144, 0.0434], ["As", 0.613, 0.8739, 0.0474], ["As", 0.8894, 0.6223, 0.0497], ["Ga", 0.9968, 0.2695, 0.008], ["In", 0.2389, 0.9984, 0.9888], ["Ga", 0.0034, 0.7422, 0.0016], ["In", 0.2125, 0.5199, 0.991], ["Ga", 0.5066, 0.2278, 0.9907], ["In", 0.781, 0.9521, 0.0026], ["Ga", 0.495, 0.737, 0.0089], ["In", 0.7857, 0.4594, 0.0123], ["Si", 0.5024, 0.3939, 0.6931], ["O", 0.579, 0.0019, 0.63], ["Y", 0.6239, 0.218, 0.8419], ["O", 0.6939, 0.526, 0.6328], ["O", 0.0176, 0.6177, 0.7986], ["Si", 0.0505, 0.961, 0.9019], ["O", 0.1156, 0.2432, 0.9722], ["O", 0.1113, 0.6398, 0.4785], ["Si", 0.092, 0.3676, 0.7315], ["Y", 0.3161, 0.574, 0.711], ["O", 0.9564, 0.5314, 0.5185], ["Y", 0.8703, 0.4755, 0.8024], ["O", 0.9411, 0.7601, 0.674], ["Si", 0.6573, 0.5962, 0.9423], ["Y", 0.3997, 0.3963, 0.5549], ["O", 0.2406, 0.5908, 0.7757], ["O", 0.4375, 0.9801, 0.5095], ["O", 0.6192, 0.11, 0.4769], ["Si", 0.0032, 0.6509, 0.653], ["O", 0.809, 0.2498, 0.8329], ["O", 0.638, 0.5783, 0.5604], ["O", 0.104, 0.0159, 0.8599], ["O", 0.2716, 0.3922, 0.6126], ["O", 0.8009, 0.8081, 0.7628], ["O", 0.4607, 0.2504, 0.5128], ["Si", 0.5879, 0.6158, 0.5155], ["Y", 0.2866, 0.3731, 0.8773], ["O", 0.7845, 0.6166, 0.7145], ["O", 0.8829, 0.8204, 0.9771], ["Y", 0.0807, 0.365, 0.6407], ["O", 0.0735, 0.4252, 0.7785], ["O", 0.806, 0.4294, 0.5697], ["O", 0.5971, 0.6412, 0.9833], ["O", 0.3963, 0.8241, 0.9777], ["Y", 0.5763, 0.9158, 0.5598], ["O", 0.4623, 0.1271, 0.7285], ["O", 0.4761, 0.1074, 0.811], ["O", 0.4339, 0.8004, 0.5823], ["Si", 0.1112, 0.1164, 0.7525], ["O", 0.4759, 0.5216, 0.6753], ["Si", 0.23, 0.7511, 0.6436], ["O", 0.0352, 0.8321, 0.7657], ["O", 0.7709, 0.1711, 0.6292], ["O", 1.0, 0.1506, 0.7802], ["O", 0.9658, 0.5205, 0.6596], ["O", 0.7159, 0.83, 0.8424], ["O", 0.1792, 0.441, 0.7035], ["Si", 0.8179, 0.8626, 0.8102], ["Y", 0.2746, 0.0838, 0.8435], ["Y", 0.5374, 0.9164, 0.8402], ["O", 0.7615, 0.5108, 0.9512], ["Y", 0.8239, 0.2039, 0.7551], ["O", 0.5326, 0.8448, 0.6864], ["Si", 0.3244, 0.2783, 0.6334], ["O", 0.3928, 0.2137, 0.5959], ["Y", 0.9277, 0.913, 0.714], ["O", 0.7457, 0.6131, 0.7945], ["Si", 0.6313, 0.8955, 0.6551], ["Si", 0.0366, 0.759, 0.8069], ["O", 0.1691, 0.511, 0.8488], ["O", 0.2974, 0.969, 0.9291], ["Y", 0.8394, 0.3639, 0.9095], ["O", 0.2218, 0.2135, 0.6556], ["O", 0.278, 0.7314, 0.521], ["O", 0.8441, 0.8681, 0.48], ["O", 0.1365, 0.1201, 0.4814], ["Y", 0.3272, 0.7552, 0.8126], ["O", 0.6026, 0.7202, 0.7471], ["O", 0.1474, 0.7517, 0.8366], ["O", 0.4335, 0.2986, 0.6642], ["O", 0.6572, 0.1374, 0.7741], ["O", 0.4817, 0.3537, 0.8682], ["Si", 0.5481, 0.379, 0.9116], ["O", 0.4826, 0.5249, 0.5038], ["O", 0.9943, 0.1959, 0.6349], ["Y", 0.5215, 0.652, 0.6272], ["O", 0.8866, 0.3436, 0.9785], ["Si", 0.3804, 0.8588, 0.929], ["O", 0.296, 0.2696, 0.8224], ["O", 0.5071, 0.9095, 0.913], ["O", 0.6863, 0.2844, 0.5171], ["O", 0.9223, 0.7939, 0.8349], ["O", 0.7949, 0.3826, 0.7541], ["O", 0.0984, 0.6519, 0.97], ["O", 0.665, 0.3068, 0.9063], ["Y", 0.3342, 0.116, 0.5413], ["O", 0.8402, 0.9941, 0.8032], ["O", 0.3985, 0.5886, 0.5755], ["O", 0.5796, 0.3742, 0.5874], ["O", 0.9685, 0.8412, 0.5491], ["O", 0.6506, 0.7974, 0.618], ["O", 0.4731, 0.3382, 0.9511], ["O", 0.6195, 0.0647, 0.8797], ["Y", 0.1324, 0.0501, 0.6418], ["Y", 0.8553, 0.8325, 0.6139], ["Y", 0.0735, 0.6926, 0.5448], ["O", 0.9775, 0.3402, 0.7068], ["Y", 0.9361, 0.1154, 0.844], ["O", 0.5008, 0.73, 0.8338], ["O", 0.6628, 0.5856, 0.473], ["O", 0.1757, 0.0877, 0.5756], ["Si", 0.5113, 0.8177, 0.7354], ["O", 0.9439, 0.0416, 0.5126], ["O", 0.9389, 0.9915, 0.6378], ["Y", 0.8403, 0.8259, 0.9103], ["O", 0.4292, 0.3997, 0.7367], ["O", 0.3584, 0.9207, 0.8354], ["Y", 0.062, 0.1941, 0.5411], ["O", 0.5445, 0.9334, 0.7643], ["O", 0.2222, 0.0786, 0.7782], ["O", 0.9209, 0.3114, 0.5077], ["O", 0.9143, 0.9891, 0.8951], ["O", 0.5791, 0.1139, 0.5592], ["Si", 0.1016, 0.189, 0.9266], ["O", 0.198, 0.8801, 0.6491], ["O", 0.7548, 0.9031, 0.6756], ["O", 0.7717, 0.9273, 0.5571], ["O", 0.3495, 0.6997, 0.6597], ["O", 0.559, 0.1025, 0.9611], ["O", 0.572, 0.5194, 0.9111], ["Y", 0.7963, 0.4528, 0.6884], ["O", 0.7137, 0.9481, 0.9415], ["Si", 0.5861, 0.1921, 0.5172], ["O", 0.0897, 0.0501, 0.9399], ["O", 0.33, 0.7549, 0.9018], ["O", 0.2206, 0.7179, 0.593], ["O", 0.1587, 0.2466, 0.7385], ["Si", 0.6829, 0.4671, 0.5877], ["O", 0.2424, 0.5021, 0.9286], ["Y", 0.5912, 0.1937, 0.6234], ["O", 0.1399, 0.6608, 0.6658], ["Si", 0.1357, 0.5379, 0.801], ["Si", 0.9218, 0.413, 0.5428], ["Si", 0.7343, 0.6867, 0.7518], ["O", 0.3898, 0.7645, 0.7467], ["O", 0.9902, 0.2326, 0.9004], ["O", 0.0535, 0.8283, 0.9134], ["Si", 0.8834, 0.1202, 0.65], ["O", 0.7007, 0.6967, 0.9119], ["O", 0.0235, 0.3714, 0.5739], ["Y", 0.6469, 0.6359, 0.8506], ["Y", 0.1692, 0.6683, 0.9037], ["Si", 0.5997, 0.0139, 0.9265], ["O", 0.8622, 0.1058, 0.7003], ["O", 0.9802, 0.6785, 0.6038], ["Si", 0.3413, 0.7118, 0.565], ["O", 0.0817, 0.0387, 0.7128], ["O", 0.6304, 0.3488, 0.6889], ["O", 0.2422, 0.2834, 0.5238], ["O", 0.8087, 0.4935, 0.8636], ["Y", 0.3421, 0.2418, 0.7592], ["Si", 0.5357, 0.0772, 0.7652], ["O", 0.5918, 0.7533, 0.5145], ["O", 0.2161, 0.2101, 0.8997], ["Si", 0.8773, 0.9216, 0.5243]]}, "definitions": "The barrier for holes is the channel's valence edge less the insulator's, and that for electrons is the insulator's conduction edge less the channel's. By our own rule, the glass's valence edge passes over one filled level for every 20 anions, which in oxides usually puts it 0.2 to 0.7 eV under the highest, and with nitrogen can put it further. Its conduction edge passes over up to as many empty levels that are spread over fewer than ten atoms.", "run_times": ["r²SCAN and HSE06 on the channel's crystal in our DFT code (8 atoms): 279 s on 16 vCPUs (AMD EPYC).", "melt, quench and vibrations of the glass with PET-MAD, 6 runs (110 atoms): 1,613 to 2,934 s each on 4 vCPUs (AMD EPYC).", "r²SCAN relaxation of the glass in our DFT code, 6 runs (110 atoms): 93 to 789 s each on 16 vCPUs (AMD EPYC, Intel Xeon).", "levels of the glass in our DFT code, once with HSE06 and twice with dielectric-dependent PBE0, 6 runs (110 atoms): 239 to 396 s each on 16 vCPUs (AMD EPYC, Intel Xeon).", "melt and quench of the insulator on the channel with PET-MAD, 10 runs (243 atoms): 724 to 1,472 s each on 16 vCPUs (AMD EPYC, Intel Xeon).", "r²SCAN relaxation of the stack in our DFT code, 10 runs (243 atoms): 233 to 810 s each on 16 vCPUs (AMD EPYC, Intel Xeon)."]}